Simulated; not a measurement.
{"formula": "Cr4AsP3", "space_group": "Pmm2", "property": "magnetic ground state among collinear orders", "method": {"name": "r²SCAN", "program": "dft", "known_error": "On metals of V to Ni other than oxides and halides in our tests, it told rightly whether a magnet has a net moment or is an antiferromagnet in 82 of 96, made strong magnets' net moments 14% too large on average, and gave moments to 13 of 22 that have no magnetic order. Its competing phases and elements may have used any of our builds. Put on one zero, their energies agreed within 0.13 meV per atom in nine of ten, but about one magnetic run in fifty ended in another state."}, "notes": ["The moments are spins alone, and a site's is that within a sphere whose radius is about 0.4 of its atom's shortest bond.", "A label such as Cr1 counts that element's sites, in the structure's order.", "r²SCAN puts the magnetic metals Cr, Fe and Co too low in energy beside many of their compounds, so one that has been made can seem unstable, most of all where that element is among its competing phases.", "Plain r²SCAN's moments in the antiferromagnetic metals that we tested were about right where the measured ones are large, but 1 to 2 μB too high where those are about 2 μB or less. Plain r²SCAN also gives moments, small or large, to many metals that have no magnetic order.", "r²SCAN's large moments on Cr made several metals' volumes over 5% too large in our tests."], "caution": "Some of these results are doubtful; see the notes after them.", "values": {"magnetic_order": "antiferromagnetic", "kind_of_order_is_decided_in_this_method": true, "net_moment_μB_per_formula_unit": 0.0, "site_moments_μB": {"Cr1": [2.61, -2.61], "Cr2": [2.55, -2.55]}, "list_of_orders": [{"order": "the ground state's order (spins opposed in all of the Cr2–Cr2 pairs at 2.75 Å, none of the Cr1–Cr1 pairs at 2.99 Å and all of the Cr1–Cr2 pairs at 3.33 Å)", "energy_meV_per_magnetic_atom": -102}, {"order": "spins opposed in all of the Cr2–Cr2 pairs at 2.75 Å, all of the Cr1–Cr1 pairs at 2.99 Å and all of the Cr1–Cr2 pairs at 3.33 Å", "energy_meV_per_magnetic_atom": -88}, {"order": "spins opposed in none of the Cr2–Cr2 pairs at 2.75 Å, none of the Cr1–Cr1 pairs at 2.99 Å and all of the Cr1–Cr2 pairs at 3.33 Å", "energy_meV_per_magnetic_atom": -33}, {"order": "parallel spins", "energy_meV_per_magnetic_atom": 0}]}, "structure": {"cell": {"a": 3.556, "b": 5.769, "c": 5.86}, "sites": [["Cr", "2g", 0, 0.2592, 0], ["Cr", "2h", 0.5, 0.2614, 0.4813], ["As", "1a", 0, 0, 0.6534], ["P", "1b", 0, 0.5, 0.3388], ["P", "1c", 0.5, 0, 0.1552], ["P", "1d", 0.5, 0.5, 0.8357]], "relaxed_in": "r²SCAN", "starting_structure": "a calculated one from the Open Quantum Materials Database"}, "ground_state": {"method": "r²SCAN", "program": "dft", "energy_above_hull_meV_per_atom": 17}, "notes_on_the_results": {"notes": ["By their coarse meshes of k-points, the list's energies can be several meV off.", "Spins are opposed in all of the Cr2–Cr2 pairs at 2.75 Å and in all of the Cr1–Cr1 pairs at 2.78 Å. The spins form (012) layers 1.4 Å apart, two up and two down.", "This is the lowest state found from 51 collinear starts. The list's distances and energies, per Cr, are from rougher runs with fewer k-points, on one structure close to the final one. With the two compared states relaxed and with the full k-points, this state lies 67 meV per Cr below parallel spins. The list leaves out further states, from +5.5 up."]}}